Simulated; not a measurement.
{"formula": "MgZnO2", "space_group": "Pmc2_1", "property": "a dopant's or impurity's charge states, levels and formation energy", "of": {"defect": "Mn on Zn's site"}, "series": ["Guests on Zn's site in MgZnO2 (Pmc2_1)", "Mn on Zn's site in different crystals"], "results": {"r²SCAN": {"method": {"name": "r²SCAN supercell at one k-point, searched from several starting structures in PBEsol, corrected for its size, and set against HSE06's band edges, with the energies of the states that are stable or nearly so from a larger supercell of 160 atoms", "program": "VASP 6.6.1 for the supercells and the alignment of the band edges, and our DFT code for the host's permittivities, gap in HSE06 and competing phases, with our own scripts for the search, the relaxations and the size correction", "known_error": "As it's run here, against 45 measured levels of 3d metals on a site (19 in Si or Ge), this method was 0.21 eV off on average, or 17% of the gap (101% at worst), and mostly too high, where guessing mid-gap is 24% off. Any that it didn't find in the gap (8) count as at its edge. That missed our pass mark, since it often mistook the change from one guest to another. As it's run here, 30 levels of 3d metals were 0.19 eV from measured ones on average, or 22% of their mean depth, and mostly too high. Any that it didn't find in the gap (1) count as at its edge. The tests of the method as it's run here weren't blind: the calculation, and our rules for which values count, were refined after results on those cases had been seen, though nothing was fitted to them. With earlier builds and no larger supercell, a blind test passed our mark on 28 levels of Ti to Cu, nearly all in tetrahedral semiconductors, whose depths were 0.18 eV from measured ones on average (21% of the mean depth), though both in gaps of over 3.5 eV were 0.8 eV too high. Formation energies were checked only for 8 interstitial 3d metals in Si, and were 0.43 eV (16%) from measured ones on average, and mostly too low.", "formation_energies": "They are VASP's, all raised by 0.01 eV, which is our DFT code's difference from it on single points at a charge of 0, each with its own elements. That is because VASP's PAW files here are lighter. At a charge of +2 the shifted energy still lies about 0.20 eV above our DFT code's."}, "values": {"host_band_gap_in_HSE06_eV": 3.87, "stable_charges": [2, 1, 0], "transition_levels": [{"charges": "+2/+1", "above_valence_band_eV": 0.89, "below_conduction_band_eV": 2.98}, {"charges": "+1/0", "above_valence_band_eV": 1.85, "below_conduction_band_eV": 2.02}], "formation_energy_with_fermi_level_at_valence_band_top_eV": {"+3": -2.55, "+2": -2.57, "+1": -1.68, "0": 0.17}, "formation_energy_with_fermi_level_in_mid_gap_eV": 0.17, "growth_for_these_energies": {"favours_the_defect": "most", "chemical_potentials_from_elements_at_0_K_eV": {"Mn": -0.68, "Zn": 0.0}, "in_equilibrium_with": ["the phases into which the crystal would decompose, in its place", "solid ZnO from the Materials Project", "solid MnO from the Materials Project"]}, "unpaired_electrons": {"+2": 3, "+1": 4, "0": 5}, "capture_of_a_carrier": {"charge_before": 1, "captures": "electron", "zero_phonon_line_eV": 2.02, "relaxation_energy_eV": 1.2, "mean_phonon_energy_meV": 72, "huang_rhys_factor": 16.7, "classical_barrier_to_nonradiative_capture_eV": 0.14, "emission_peak_if_radiative_eV": 0.82, "emission_width_at_300_K_eV": 0.74}}, "bader_charges": {"method": "Bader's partition of r²SCAN's density in our DFT code, on VASP's structures and spins, in units of e. They are usually much smaller than formal charges.", "by_the_cell's_charge": {"+2": {"guest": 1.9, "atom_that_it_replaces": 1.27, "nearest_neighbours": [{"element": "O", "count": 4, "mean_charge": -1.32, "in_the_perfect_crystal": -1.5}]}, "+1": {"guest": 1.72, "atom_that_it_replaces": 1.27, "nearest_neighbours": [{"element": "O", "count": 4, "mean_charge": -1.44, "in_the_perfect_crystal": -1.5}]}, "0": {"guest": 1.41, "atom_that_it_replaces": 1.27, "nearest_neighbours": [{"element": "O", "count": 4, "mean_charge": -1.53, "in_the_perfect_crystal": -1.5}]}}}, "second_code": {"method": "Our DFT code repeated the stable states in r²SCAN as single points on VASP's structures and spins, with its own PAW files and its own energies of the elements. It then searched each for a lower electronic state, with the spin free and the atoms held. The structures, the band edges, any change in a larger supercell and any hydrogen-like estimate are taken from the first calculation, so those aren't checked.", "levels_above_valence_band": {"(+2/+1)": {"VASP_eV": 0.89, "dft_eV": 0.98, "difference_as_percent_of_the_gap": 2.5}, "(+1/0)": {"VASP_eV": 1.85, "dft_eV": 1.96, "difference_as_percent_of_the_gap": 2.7}}, "formation_energy_from_the_elements_in_mid_gap": {"VASP_eV": -0.53, "dft_eV": -0.51, "difference_as_percent": 2.9}, "search_by_charge": {"+2": "It found no state more than 0.05 eV lower.", "+1": "It found no state more than 0.05 eV lower.", "0": "It found no state more than 0.05 eV lower."}}}, "HSE06": {"method": {"name": "HSE06 supercell at one k-point, with the atoms relaxed from where r²SCAN left them after a search in PBEsol, and corrected for its size, with r²SCAN's changes of energy in a larger supercell of 160 atoms", "program": "Our DFT code, after the semilocal runs in VASP 6.6.1, with our own scripts for the search, the relaxations and the size correction", "known_error": "As it's run here, against 45 measured levels of 3d metals on a site (19 in Si or Ge), this method was 0.18 eV off on average, or 16% of the gap (101% at worst), where guessing mid-gap is 24% off. Any that it didn't find in the gap (7) count as at its edge. That missed our pass mark, since it often mistook the change from one guest to another. As it's run here, 30 levels of 3d metals were 0.18 eV from measured ones on average, or 21% of their mean depth. Any that it didn't find in the gap (5) count as at its edge. The tests of the method as it's run here weren't blind: the calculation, and our rules for which values count, were refined after results on those cases had been seen, though nothing was fitted to them."}, "values": {"host_band_gap_eV": 3.87, "stable_charges": [2, 1, 0], "transition_levels": [{"charges": "+2/+1", "above_valence_band_eV": 0.43, "below_conduction_band_eV": 3.43}, {"charges": "+1/0", "above_valence_band_eV": 1.61, "below_conduction_band_eV": 2.25}], "capture_of_a_carrier": {"charge_before": 1, "captures": "electron", "zero_phonon_line_eV": 2.25, "relaxation_energy_eV": 1.37, "mean_phonon_energy_meV": 78, "huang_rhys_factor": 17.6, "classical_barrier_to_nonradiative_capture_eV": 0.14, "emission_peak_if_radiative_eV": 0.89, "emission_width_at_300_K_eV": 0.81}}}, "DD-RSH-CAM": {"method": {"name": "DD-RSH-CAM supercell at one k-point, with the atoms relaxed from where r²SCAN left them after a search in PBEsol, and corrected for its size, with r²SCAN's changes of energy in a larger supercell of 160 atoms", "program": "Our DFT code, after the semilocal runs in VASP 6.6.1, with our own scripts for the search, the relaxations and the size correction", "known_error": "As it's run here, against 42 measured levels of 3d metals on a site (19 in Si or Ge), this method was 0.23 eV off on average, or 19% of the gap (89% at worst), where guessing mid-gap is 24% off. Any that it didn't find in the gap (7) count as at its edge. That missed our pass mark, since it often mistook the change from one guest to another. It gave no value for 3 more. As it's run here, 27 levels of 3d metals were 0.44 eV from measured ones on average, or 51% of their mean depth. We count that as a miss. Any that it didn't find in the gap (7) count as at its edge. It gave no value for 3 more, which may be the harder ones. The tests of the method as it's run here weren't blind: the calculation, and our rules for which values count, were refined after results on those cases had been seen, though nothing was fitted to them."}, "values": {"host_band_gap_eV": 5.73, "stable_charges": [2, 1, 0], "transition_levels": [{"charges": "+2/+1", "above_valence_band_eV": 0.74, "below_conduction_band_eV": 5.0}, {"charges": "+1/0", "above_valence_band_eV": 2.36, "below_conduction_band_eV": 3.37}]}}}, "formation_energy_from_the_elements_in_mid_gap": {"about": "The guest comes from its element at 0 K, and any atom that it replaces returns to its own, so no compound limits their chemical potentials. The Fermi level is in the middle of HSE06's gap, and each method has its own lowest charge there. The elements have r²SCAN's structures and magnetic orders in each method, but for weak moments and moves worth under 0.05 eV, and any change that r²SCAN found in a larger supercell is added in each. Unless it's noted otherwise, the r²SCAN and rev-vdW-DF2 values are VASP's, shifted by our DFT code's difference from it on single points in r²SCAN. The HSE06 value comes from the same code and supercells as its levels, with no dispersion forces. The rev-vdW-DF2 value comes from single points in VASP on r²SCAN's structures and spins, at each charge within 0.5 eV of the lowest in r²SCAN. HSE06's and rev-vdW-DF2's formation energies haven't been checked against measurements. The charge in mid-gap is 0 in r²SCAN, 0 in HSE06, +1 in rev-vdW-DF2. HSE06's value rests on elemental Mn, and a hybrid is poorly suited to a magnetic metal.", "r²SCAN": {"program": "VASP, shifted towards our DFT code", "charge": 0, "energy_eV": -0.51}, "HSE06": {"program": "our DFT code", "charge": 0, "energy_eV": -1.11, "by_charge_with_fermi_level_at_valence_band_top_eV": {"+2": -3.16, "+1": -2.73, "0": -1.11}}, "rev-vdW-DF2": {"program": "VASP, shifted towards our DFT code", "charge": 1, "energy_eV": 0.03}, "agreement": {"on_the_sign": "too near zero to tell", "spread_eV": 1.14, "spread_as_percent_of_the_mean_size": 207}}, "explaining_quantities": {"about": "These are for the first supercell, and the charges that came out stable, except those whose energy is only an estimate. Each functional relaxes from the last one's structure, and stops once it's predicted to gain under 8 meV more (16 in r²SCAN, after its first step), so distances may be a few hundredths of an Å off its own minimum, or still the last one's. One k-point can split bonds that should be equal, by as much as 6% for a soft centre in a narrow gap, and so a splitting of that size doesn't show a real distortion. A guest's move off its site may be false too. Orbitals are Kohn–Sham ones at the supercell's one k-point, which misses the band edges, and count from that functional's own valence-band top with no correction for the cell's charge, so they aren't transition levels. The nearest atoms needn't all be bonded.", "host_band_edges_on_r²SCAN's_structure_with_the_mean_potentials_aligned": {"r²SCAN": {"valence_band_top_eV": 0.0, "conduction_band_bottom_eV": 2.66}, "HSE06": {"valence_band_top_eV": -0.92, "conduction_band_bottom_eV": 2.95}}, "host_static_permittivity_in_r²SCAN_principal_values": [6.5, 6.9, 7.7], "r²SCAN": {"moments_and_shares": "within VASP's atomic spheres", "nearest_atoms_of_the_replaced_atom_Å": {"O": [1.97, 1.98, 1.98, 1.99]}, "by_charge": {"+2": {"nearest_atoms_Å": {"O": [1.8, 1.8, 1.81, 1.83]}, "guest_off_its_site_Å": 0.07, "largest_move_of_a_host_atom_Å": 0.25, "the_cell's_moment_μB": 3, "moment_on_the_guest_μB": 2.74, "highest_filled_orbital": {"eV": -0.04, "percent_on_the_guest": 52}, "lowest_empty_orbital": {"eV": 0.92, "percent_on_the_guest": 62}}, "+1": {"no_atom_moved_in_this_functional": true, "nearest_atoms_Å": {"O": [1.85, 1.9, 1.91, 1.97]}, "guest_off_its_site_Å": 0.05, "largest_move_of_a_host_atom_Å": 0.16, "the_cell's_moment_μB": 4, "moment_on_the_guest_μB": 3.6, "highest_filled_orbital": {"eV": 0.59, "percent_on_the_guest": 55}, "lowest_empty_orbital": {"eV": 1.22, "percent_on_the_guest": 67}}, "0": {"nearest_atoms_Å": {"O": [2.04, 2.04, 2.04, 2.05]}, "guest_off_its_site_Å": 0.01, "largest_move_of_a_host_atom_Å": 0.07, "the_cell's_moment_μB": 5, "moment_on_the_guest_μB": 4.43, "highest_filled_orbital": {"eV": 1.38, "percent_on_the_guest": 71}, "lowest_empty_orbital": {"eV": 3.52, "percent_on_the_guest": 2}}}}, "HSE06": {"moments_and_shares": "Hirshfeld's and Voronoi's, in our DFT code", "nearest_atoms_of_the_replaced_atom_Å": {"O": [1.97, 1.98, 1.98, 1.99]}, "by_charge": {"+2": {"nearest_atoms_Å": {"O": [1.77, 1.78, 1.78, 1.83]}, "guest_off_its_site_Å": 0.05, "largest_move_of_a_host_atom_Å": 0.27, "the_cell's_moment_μB": 3, "moment_on_the_guest_μB": 2.72, "highest_filled_orbital": {"eV": -0.16, "percent_on_the_guest": 0}, "lowest_empty_orbital": {"eV": 2.47, "percent_on_the_guest": 56}}, "+1": {"nearest_atoms_Å": {"O": [1.83, 1.9, 1.91, 1.97]}, "guest_off_its_site_Å": 0.04, "largest_move_of_a_host_atom_Å": 0.17, "the_cell's_moment_μB": 4, "moment_on_the_guest_μB": 3.6, "highest_filled_orbital": {"eV": 0.28, "percent_on_the_guest": 33}, "lowest_empty_orbital": {"eV": 2.86, "percent_on_the_guest": 62}}, "0": {"nearest_atoms_Å": {"O": [2.03, 2.04, 2.04, 2.05]}, "guest_off_its_site_Å": 0.02, "largest_move_of_a_host_atom_Å": 0.07, "the_cell's_moment_μB": 5, "moment_on_the_guest_μB": 4.51, "highest_filled_orbital": {"eV": 1.12, "percent_on_the_guest": 56}, "lowest_empty_orbital": {"eV": 4.74, "percent_on_the_guest": 2}}}}, "DD-RSH-CAM": {"moments_and_shares": "Hirshfeld's and Voronoi's, in our DFT code", "nearest_atoms_of_the_replaced_atom_Å": {"O": [1.98, 1.98, 1.98, 1.99]}, "by_charge": {"+2": {"nearest_atoms_Å": {"O": [1.76, 1.76, 1.76, 1.85]}, "guest_off_its_site_Å": 0.05, "largest_move_of_a_host_atom_Å": 0.28, "the_cell's_moment_μB": 3, "moment_on_the_guest_μB": 3.02, "highest_filled_orbital": {"eV": -0.21, "percent_on_the_guest": 0}, "lowest_empty_orbital": {"eV": 4.34, "percent_on_the_guest": 53}}, "+1": {"nearest_atoms_Å": {"O": [1.8, 1.91, 1.92, 1.95]}, "guest_off_its_site_Å": 0.02, "largest_move_of_a_host_atom_Å": 0.19, "the_cell's_moment_μB": 4, "moment_on_the_guest_μB": 3.7, "highest_filled_orbital": {"eV": -0.08, "percent_on_the_guest": 5}, "lowest_empty_orbital": {"eV": 5.3, "percent_on_the_guest": 65}}, "0": {"nearest_atoms_Å": {"O": [2.04, 2.05, 2.05, 2.07]}, "guest_off_its_site_Å": 0.01, "largest_move_of_a_host_atom_Å": 0.07, "the_cell's_moment_μB": 5, "moment_on_the_guest_μB": 4.62, "highest_filled_orbital": {"eV": 0.56, "percent_on_the_guest": 33}, "lowest_empty_orbital": {"eV": 6.63, "percent_on_the_guest": 2}}}}}, "structure": {"host": {"relaxed_in": "r²SCAN", "relaxed_by": "our DFT code", "cell": {"a": 3.265, "b": 5.614, "c": 5.153}, "sites": [["Mg", "2a", 0, 0.1706, 0], ["Zn", "2b", 0.5, 0.333, 0.5002], ["O", "2a", 0, 0.1638, 0.6163], ["O", "2b", 0.5, 0.3324, 0.1146]], "starting_structure": "an ordered model of a disordered alloy, made by putting other elements into a structure from the Materials Project or the Crystallography Open Database and relaxing it with the learned potential PET-OMat"}, "defect_in_r²SCAN": {"supercell_vectors_Å": [[-6.529, 5.614, 5.153], [-6.529, 5.614, -5.153], [-6.529, -5.614, 5.153]], "the_16_nearest_atoms_from_the_guest_by_charge_Å": {"+2": [["O", 0.0, -0.02, -1.8], ["O", -1.45, -0.95, 0.49], ["O", 1.45, -0.96, 0.49], ["O", 0.0, 1.78, 0.44], ["O", 0.0, -0.02, 3.06], ["Mg", 1.63, -0.96, 2.56], ["Mg", -1.63, -0.95, 2.56], ["Zn", 0.0, 1.88, 2.59], ["Mg", 1.66, -0.96, -2.64], ["Mg", 1.67, 2.8, -0.07], ["Mg", -1.66, -0.96, -2.64], ["Mg", -1.68, 2.8, -0.07], ["Zn", -0.01, 1.94, -2.65], ["Mg", 1.61, -2.92, -0.07], ["Mg", -1.62, -2.92, -0.07], ["Zn", 3.34, 0.02, -0.09]], "+1": [["O", 0.0, -0.02, -1.85], ["O", -1.62, -0.84, 0.52], ["O", 1.63, -0.84, 0.53], ["O", 0.0, 1.88, 0.58], ["O", 0.0, 0.04, 3.1], ["Mg", -1.65, -0.85, 2.57], ["Mg", 1.66, -0.85, 2.56], ["Mg", 1.66, -0.89, -2.59], ["Mg", -1.66, -0.89, -2.6], ["Zn", 0.0, 1.94, -2.58], ["Mg", -1.64, -2.79, -0.02], ["Mg", 1.64, -2.79, -0.02], ["Zn", 0.0, 1.95, 2.59], ["Mg", -1.63, 2.84, 0.01], ["Mg", 1.64, 2.84, 0.01], ["Zn", -3.34, 0.08, -0.03]], "0": [["O", 0.0, 1.95, 0.59], ["O", -1.68, -0.98, 0.61], ["O", 1.68, -0.99, 0.61], ["O", 0.0, -0.01, -2.05], ["O", 0.0, -0.01, 3.14], ["Zn", 0.0, 1.89, 2.57], ["Mg", 1.64, -0.92, 2.58], ["Mg", -1.65, -0.92, 2.58], ["Zn", 0.0, 1.89, -2.6], ["Mg", 1.64, -0.92, -2.61], ["Mg", -1.64, -0.92, -2.61], ["Mg", 1.64, 2.81, -0.01], ["Mg", -1.64, 2.81, -0.01], ["Zn", 3.28, 0.0, -0.01], ["Zn", -3.28, 0.0, -0.01], ["Mg", 1.64, -2.84, -0.01]]}}}, "notes": {"on all the methods": ["Charges from +3 to −1 were calculated, in a supercell of 64 atoms whose images lie 10.0 Å apart. There, at one mean-value k-point, away from Γ, VASP relaxed 64 defect structures with PBEsol, and then, with r²SCAN, the best at each charge that the defect held. A relaxation stops, often at its first step in the second functional, once it is predicted to gain under 4 meV more in the first or 8 meV in the second (16 after its first step), and that gain is counted. One that runs out of steps may have up to 50 meV left. The size correction (after Kumagai and Oba) uses a static permittivity of 6.5 to 7.7 by axis. Of the structures in PBEsol, 32 began from random distortions, at charges of +3, +2, +1 and 0. Where PBEsol left other forms near the best there, the lowest few were relaxed in r²SCAN too. That stage found no clearly lower state that is counted.", "Only the nearest neighbours are listed, so longer bonds may be left out.", "Every value leaves out spin–orbit coupling, which in r²SCAN hardly changes the host's gap.", "The host was relaxed with its symmetry kept. On a coarser k-mesh that both codes took, VASP's gap with the supercell's PAW files differs from our DFT code's in HSE06 by −0.040 eV (−1.0%), and in DD-RSH-CAM by −0.059 eV (−1.0%). The conduction-band bottom is set by our DFT code's gap, so depths below it from VASP's cells would change by as much against VASP's own.", "DD-RSH-CAM's share of exact exchange comes from the electronic permittivity in r²SCAN, and wasn't made self-consistent. Fitted to the screening in the random-phase approximation on r²SCAN's bands, its inverse range is 1.39 Å⁻¹.", "The search can still miss a lower structure. In 91 settled defects of a random sample, twelve further random starting structures at each charge that they held lowered the least energy at some Fermi level by over 0.1 eV in 11, in r²SCAN's first supercell. The median of those falls was 0.4 eV (17% of the gap), and the largest 1.9 eV. Counting unstable charges too, 27 of 424 states fell by over 0.1 eV. This record's values include no such further random structures.", "To scale any error here, 0.1 eV is 2.6% of this crystal's gap in HSE06. The tests and other runs of ours that the methods' notes cite mostly used earlier builds of the programs."], "on r²SCAN": ["Aligned by the mean electrostatic potential, HSE06's valence-band top lies 0.92 eV below r²SCAN's, and its conduction-band bottom 0.29 eV above r²SCAN's, whose gap is 2.66 eV with the supercell's settings. Unless it is said below, a deep level stays put while those edges move, so its depth changes by that edge's shift.", "With r²SCAN, VASP also relaxed the states that are stable or nearly so in a larger supercell, of 160 atoms whose images lie 13.1 Å apart, and corrected them likewise. That changed their energies by −0.10 eV at +3, −0.05 eV at +2, −0.01 eV at +1 and 0.00 eV at 0. The results include those changes, while the structures and the relaxation that follows a capture are the first cell's. Any other charge takes the change of the nearest one that was repeated. Counting from the valence-band top, the first cell alone gave (+2/+1) at 0.85 eV; (+1/0) at 1.83 eV.", "At a charge of +2, with three unpaired electrons and 94% of the atoms' spin on one Mn, it has 4 O at 1.80 to 1.83 Å, where Zn had 4 O at 1.98 Å. At a charge of +1, with four unpaired electrons and 94% of the atoms' spin on one Mn, it has 4 O at 1.85 to 1.97 Å, where Zn had 4 O at 1.98 Å. At a charge of 0, with five unpaired electrons and 95% of the atoms' spin on one Mn, it has 4 O at 2.04 Å, where Zn had 4 O at 1.98 Å.", "These energies put the crystal 51 meV per atom above its competing phases of other formulas, so it is taken as level with them, which narrows the chemical potentials' range or fixes them.", "At a charge of +1 the defect can capture an electron from the conduction-band bottom, which frees 2.02 eV. The atoms then move, by 1.7 amu^½ Å in mass-weighted distance, and give 1.20 eV to phonons, so the emission peaks at 0.82 eV. Of that relaxation, 0.33 eV is the correction for the cell's size, mostly for the ions' polarisation beyond it. The motion and its forces are only those within the cell. By the forces that set off that motion, the phonons' mean energy is 72 meV, and so the Huang–Rhys factor is 17. That makes the band 0.69 eV wide at half its height in the cold, and 0.74 eV at 300 K. The two states' parabolas cross 0.14 eV up, which is the classical barrier to capture without light. Any error in HSE06's gap passes into these energies. Stiff modes rule the phonons' mean energy, so the Huang–Rhys factor is a lower bound. This isn't the light of a transition within Mn's own d or f shells, which wasn't calculated. In our tests of an earlier version of this method in GaN, emission peaks were 0.15 to 0.9 eV too low, or 4 to 26% of its gap.", "Where Mn has a partly filled d or f shell, its levels are less sure, since r²SCAN misplaces such a shell.", "No formation energy is given at a charge of −1, where the spin that lay lowest in PBEsol had some of its charge in a band, so that the one that was kept may be an excited state.", "O₂ is taken as no richer than at 1000 K and 1 bar, and all else is at 0 K. With the Fermi level less than 1.68 eV above the valence-band top its energy is below zero, so it would form until it had pushed the Fermi level back. No growth is in equilibrium with so unstable a crystal. ", "At a charge of +3, where it isn't stable, the last carriers may be the band's own, which only so small a cell holds near the defect. The size correction reaches 3.0 eV in the first supercell, so the energy at a charge of +3 is less sure. The level (+2/+1) lies inside r²SCAN's own valence band, and would leave the gap if it moved with that edge to HSE06's. HSE06 often makes so wide a gap too narrow, by a few tenths of an eV or, in the widest, by over 2 eV, so levels may lie further from one edge or both than is given, and one just inside the true gap may be missed. The edges' error also passes into the formation energies of charged states, and of those with a shallow or localised carrier.", "The chemical potentials rest on energies at 0 K in r²SCAN, by our DFT code, of the elements, the host and any competing phases, each relaxed within its symmetry and searched for lower magnetic states in small cells. Those phases were picked from lists of known and predicted crystals by earlier calculations and learned potentials' estimates, so one may have been missed. Unmeasured cells that seem to be only the host with a little of the guest weren't counted.", "The formation energy depends only on the difference between the two chemical potentials, and other pairs may give the same."], "on HSE06": ["Our DFT code then relaxed the perfect cell and six of the defect's structures in HSE06, on the same lattice. The perfect cell's atoms moved by up to 0.01 Å, which gained 0.01 eV, and the defect's structures were given the same moves beforehand. The valence-band top and the gap of 3.87 eV are HSE06's by our DFT code for the crystal's own cell, whose atoms were relaxed likewise, but on a k-mesh and with its symmetry kept. That hardly changed the gap.", "At each structure's end our DFT code searched for a lower electronic state, with the net spin free. The atoms were held in that search, so it can miss a state that is lower only once they have moved. At a charge of −1 it found a state 3.41 eV lower, with a net moment of 6.0 μB, which isn't counted, since a carrier is in a band or a wide orbital there, which gains too much by exchange with itself in so small a cell.", "With r²SCAN, VASP also relaxed the states that are stable or nearly so in a larger supercell, of 160 atoms whose images lie 13.1 Å apart, and corrected them likewise. That changed their energies by −0.10 eV at +3, −0.05 eV at +2, −0.01 eV at +1 and 0.00 eV at 0. HSE06 wasn't run in that cell, and its energies at those charges are given the same changes. Any other charge takes the change of the nearest one that was repeated.", "As the Fermi level rises through the gap, the defect's charge goes from +2 to +1, then 0. (+2/+1) lies 0.43 eV above the valence-band top and 3.43 eV below the conduction-band bottom. (+1/0) lies 1.61 eV above the valence-band top and 2.25 eV below the conduction-band bottom. No negative state was found to be stable in the gap.", "Counting from the valence-band top, the study from r²SCAN's energies, in the same gap, has (+2/+1) at 0.89 eV; (+1/0) at 1.85 eV.", "At a charge of +2, with three unpaired electrons and 90% of the atoms' spin on one Mn, it has 4 O at 1.77 to 1.83 Å, where Zn had 4 O at 1.98 Å. At a charge of +1, with four unpaired electrons and 90% of the atoms' spin on one Mn, it has 4 O at 1.83 to 1.97 Å, where Zn had 4 O at 1.98 Å. At a charge of 0, with five unpaired electrons and 90% of the atoms' spin on one Mn, it has 4 O at 2.04 Å, where Zn had 4 O at 1.98 Å.", "The defect's own relaxation in HSE06 gained 0.06 eV at +3, 0.04 eV at +2, 0.02 eV at +1, 0.01 eV at 0 and 0.03 eV at −1.", "At a charge of +1 the defect can capture an electron from the conduction-band bottom, which frees 2.25 eV. The atoms then move, by 1.6 amu^½ Å in mass-weighted distance, and give 1.37 eV to phonons, so the emission peaks at 0.89 eV. Of that relaxation, 0.34 eV is the correction for the cell's size, mostly for the ions' polarisation beyond it. The motion and its forces are only those within the cell. By the forces that set off that motion, the phonons' mean energy is 78 meV, and so the Huang–Rhys factor is 18. That makes the band 0.77 eV wide at half its height in the cold, and 0.81 eV at 300 K. The two states' parabolas cross 0.14 eV up, which is the classical barrier to capture without light. Any error in HSE06's gap passes into these energies. Stiff modes rule the phonons' mean energy, so the Huang–Rhys factor is a lower bound. This isn't the light of a transition within Mn's own d or f shells, which wasn't calculated. This hybrid's light, as it's calculated here, wasn't checked against measurement.", "Where Mn has a partly filled d or f shell, its levels are less sure, since its starting structures and spins come from semilocal functionals, and a hybrid too can misplace such a shell.", "HSE06 often makes so wide a gap too narrow, by a few tenths of an eV or, in the widest, by over 2 eV, so levels may lie further from one edge or both than is given, and one just inside the true gap may be missed."], "on DD-RSH-CAM": ["Our DFT code then relaxed the perfect cell and six of the defect's structures in DD-RSH-CAM, on the same lattice. The perfect cell's atoms moved by up to 0.01 Å, which gained 0.01 eV, and the defect's structures were given the same moves beforehand. The valence-band top and the gap of 5.73 eV are DD-RSH-CAM's by our DFT code for the crystal's own cell, whose atoms were relaxed likewise, but on a k-mesh and with its symmetry kept. That widened the gap by 0.01 eV. DD-RSH-CAM's share of exact exchange falls from 100% at short range to 30% at long range, which is the inverse of the crystal's electronic permittivity, and is half way between at 0.3 Å.", "At each structure's end our DFT code searched for a lower electronic state, with the net spin free. The atoms were held in that search, so it can miss a state that is lower only once they have moved. For the states that count it found none more than 0.03 eV lower.", "With r²SCAN, VASP also relaxed the states that are stable or nearly so in a larger supercell, of 160 atoms whose images lie 13.1 Å apart, and corrected them likewise. That changed their energies by −0.10 eV at +3, −0.05 eV at +2, −0.01 eV at +1 and 0.00 eV at 0. DD-RSH-CAM wasn't run in that cell, and its energies at those charges are given the same changes. Any other charge takes the change of the nearest one that was repeated.", "No negative state was found to be stable in the gap.", "Counting from the valence-band top, the study from r²SCAN's energies, in HSE06's gap of 3.9 eV, has (+2/+1) at 0.89 eV; (+1/0) at 1.85 eV. That puts (+2/+1) 2.98 eV and (+1/0) 2.02 eV below HSE06's conduction-band bottom.", "At a charge of +2, with three unpaired electrons and 92% of the atoms' spin on one Mn, it has 4 O at 1.76 to 1.85 Å, where Zn had 4 O at 1.98 Å. At a charge of +1, with four unpaired electrons and 92% of the atoms' spin on one Mn, it has 4 O at 1.80 to 1.95 Å, where Zn had 4 O at 1.98 Å. At a charge of 0, with five unpaired electrons and 93% of the atoms' spin on one Mn, it has 4 O at 2.05 Å, where Zn had 4 O at 1.98 Å.", "In DD-RSH-CAM some of the charge is in a band at a charge of −1, so that state is left out.", "The defect's own relaxation in DD-RSH-CAM gained 0.09 eV at +3, 0.07 eV at +2, 0.05 eV at +1 and 0.01 eV at 0.", "Of that relaxation, 0.36 eV is the correction for the cell's size, mostly for the ions' polarisation beyond it. The motion and its forces are only those within the cell. By the forces that set off that motion, the phonons' mean energy is 83 meV, and so the Huang–Rhys factor is 20. That makes the band 0.87 eV wide at half its height in the cold, and 0.90 eV at 300 K. The two states' parabolas cross 0.46 eV up, which is the classical barrier to capture without light. Any error in DD-RSH-CAM's gap passes into these energies. Stiff modes rule the phonons' mean energy, so the Huang–Rhys factor is a lower bound. This isn't the light of a transition within Mn's own d or f shells, which wasn't calculated. This hybrid's light, as it's calculated here, wasn't checked against measurement.", "Where Mn has a partly filled d or f shell, its levels are less sure, since its starting structures and spins come from semilocal functionals, and a hybrid too can misplace such a shell.", "In our tests on oxides of Zn, Cd or main-group metals, DD-RSH-CAM's gap was usually wider than the measured one, in nine of them by 0.7 eV on average. So this gap may be too wide, and levels may lie nearer one edge or both than is given."]}, "run_times": ["HSE06 single point, with a search for lower states, in our DFT code, 2 runs (64 atoms): 159 to 622 s each on 8 vCPUs (AMD EPYC, Intel Xeon).", "HSE06 relaxation, with a search for lower states, in our DFT code, 7 runs (64 atoms): 133 to 1,413 s each on 8 vCPUs (AMD EPYC, Intel Xeon).", "HSE06 band edges of the host in our DFT code (8 atoms): 12 s on 16 vCPUs (AMD EPYC).", "HSE06 relaxation of the host's own cell in our DFT code (8 atoms): 16 s on 8 vCPUs (AMD EPYC).", "HSE06 band edges of the host in our DFT code (8 atoms): 24 s on 8 vCPUs (AMD EPYC).", "DD-RSH-CAM single point, with a search for lower states, in our DFT code, 2 runs (64 atoms): 240 to 652 s each on 8 vCPUs (AMD EPYC, Intel Xeon).", "DD-RSH-CAM relaxation, with a search for lower states, in our DFT code, 7 runs (64 atoms): 191 to 2,804 s each on 8 vCPUs (AMD EPYC, Intel Xeon).", "DD-RSH-CAM band edges of the host in our DFT code (8 atoms): 14 s on 16 vCPUs (AMD EPYC).", "DD-RSH-CAM relaxation of the host's own cell in our DFT code (8 atoms): 81 s on 8 vCPUs (Intel Xeon).", "DD-RSH-CAM band edges of the host in our DFT code (8 atoms): 54 s on 8 vCPUs (Intel Xeon).", "HSE06 single point of a reference in our DFT code, 2 runs (2 to 29 atoms): 28 to 1,838 s each on 8 vCPUs (AMD EPYC).", "r²SCAN single point, with a search for lower states, in our DFT code, 4 runs (64 atoms): 29 to 141 s each on 8 vCPUs (AMD EPYC, Intel Xeon).", "r²SCAN single point of a reference in our DFT code, 2 runs (2 to 29 atoms): 6 to 104 s each on 8 vCPUs (AMD EPYC)."]}